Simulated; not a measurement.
{"formula": "La3Ga3Ge", "space_group": "Imm2", "property": "electric field gradients and quadrupole couplings", "method": {"name": "r²SCAN", "program": "dft", "known_error": "These runs use the DFT code's usual PAW data, as the ground state did."}, "notes": ["The gradients are for atoms at rest. Vzz is the tensor's principal value of largest size. A coupling is the size of eQVzz/h, for the isotope's tabulated quadrupole moment Q (Stone, IAEA, INDC(NDS)-0833, 2021). A site's number counts its element's sites in the structure's order.", "At La1, La2, La3 and Ge, a coarser mesh of k-points may change the gradient by up to a quarter, or by 0.04 × 10²¹ V/m² where it is small.", "The gradients are those of the magnetic state, whose order, uneven filling of the orbitals or slight distortion can give a site a gradient or an asymmetry that the structure's symmetry forbids. Where it makes a site's atoms differ, the largest is given. An NQR line leaves out the hyperfine field of that order, which would split it."], "caution": "Some of these results are doubtful; see the notes after them.", "values": {"sites": {"La1": {"Vzz_1e21_V_per_m2": -2.74, "asymmetry": 0.48, "isotope": "139La", "quadrupole_coupling_size_MHz": 13.6, "highest_NQR_line_MHz": 2.85}, "La2": {"Vzz_1e21_V_per_m2": 2.19, "asymmetry": 0.43, "isotope": "139La", "quadrupole_coupling_size_MHz": 10.9, "highest_NQR_line_MHz": 2.3}, "La3": {"Vzz_1e21_V_per_m2": 2.53, "asymmetry": 0.07, "isotope": "139La", "quadrupole_coupling_size_MHz": 12.6, "highest_NQR_line_MHz": 2.69}, "Ga1": {"Vzz_1e21_V_per_m2": -4.2, "asymmetry": 0.86, "Vzz_axis": "along b", "isotope": "69Ga", "quadrupole_coupling_size_MHz": 17.3, "highest_NQR_line_MHz": 9.68}, "Ga2": {"Vzz_1e21_V_per_m2": 0.54, "asymmetry": 0.79, "Vzz_axis": "along a", "isotope": "69Ga", "quadrupole_coupling_size_MHz": 2.25, "highest_NQR_line_MHz": 1.24}, "Ga3": {"Vzz_1e21_V_per_m2": 1.9, "asymmetry": 0.76, "Vzz_axis": "along c (towards a neighbouring Ge)", "isotope": "69Ga", "quadrupole_coupling_size_MHz": 7.87, "highest_NQR_line_MHz": 4.3}, "Ge": {"Vzz_1e21_V_per_m2": -5.93, "asymmetry": 0.18, "isotope": "73Ge", "quadrupole_coupling_size_MHz": 28.1, "highest_NQR_line_MHz": 4.67}}}, "structure": {"cell": {"a": 4.229, "b": 4.523, "c": 19.145}, "sites": [["La", "2a", 0, 0, 0], ["La", "2a", 0, 0, 0.3702], ["La", "2b", 0, 0.5, 0.6825], ["Ga", "2a", 0, 0, 0.5438], ["Ga", "2a", 0, 0, 0.8221], ["Ga", "2b", 0, 0.5, 0.2508], ["Ge", "2b", 0, 0.5, 0.1207]], "relaxed_in": "r²SCAN", "starting_structure": "a calculated one from the Alexandria database"}, "ground_state": {"method": "r²SCAN", "program": "dft", "energy_above_hull_meV_per_atom": 58, "magnetic_order": "ferromagnetic", "kind_of_order_is_decided_in_this_method": false}, "notes_on_the_results": {"notes": ["By Löwdin's projections in the DFT code, Ga1's p orbital along the axis of Vzz holds 0.87 electrons, and the two across it 0.73 each on average; Ga2's p orbital along the axis of Vzz holds 0.73 electrons, and the two across it 0.84 each on average; Ga3's p orbital along the axis of Vzz holds 0.71 electrons, and the two across it 0.80 each on average. These counts move charge from anions to cations, so they compare only between sites with like neighbours, and to about 0.03 electron. In our tests an imbalance of under 0.2 electron followed the gradient poorly.", "Where the asymmetry is near 1, Vzz's sign and axis say little.", "The remaining notes are on the crystal's structure and ground state.", "The magnetic order is undecided, since the lowest states are too close to rank with confidence. DFT often gives a metal weak moments that the real one lacks, so this one's may not be real."]}, "run_times": {"this_property": ["r²SCAN single point with electric field gradients (7 atoms, 2,352 k-points, spin-polarised): 3.0 min on 16 vCPUs (Intel Xeon).", "r²SCAN single point with electric field gradients on a coarser k-mesh as a check (7 atoms, 1,125 k-points, spin-polarised): 10 min on 4 vCPUs (Intel Xeon).", "r²SCAN single point, 2 runs (7 atoms, 512 k-points, spin-polarised): 52 s to 3.4 min each on 16 vCPUs.", "Together these used 2.6 vCPU-hours."]}}